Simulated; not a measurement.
{"formula": "Cr23C6", "space_group": "Fm-3m", "property": "relaxed structure and ground state", "method": {"name": "PBE+D3", "program": "dft", "in_general": "The crystal is relaxed with density functional theory in a plane-wave PAW code, using PBE+D3, with spin. That is PBE, a GGA functional, with the D3(BJ) correction for dispersion forces. DFT starts from a learned potential's guess (PET-MAD or PET-OMat) where that lies near the starting structure, and from the starting structure too where the guess goes far. A few collinear magnetic orders are tried wherever a moment survives, and the relaxation keeps the starting symmetry unless such an order lowers it. All this is at 0 K, for perfectly ordered crystals, without zero-point energy, spin–orbit coupling or a Hubbard U."}, "values": {"volume_Å3_per_atom": 9.86, "density_g_per_cm3": 7.36, "formation_energy_eV_per_atom": -0.104, "band_gap_eV": 0.0, "magnetic_order": "none"}, "structure": {"cell": {"a": 10.458}, "sites": [["Cr", "4a", 0, 0, 0], ["Cr", "8c", 0.25, 0.25, 0.25], ["Cr", "32f", 0.3812, 0.3812, 0.3812], ["Cr", "48h", 0, 0.1699, 0.1699], ["C", "24e", 0.2766, 0, 0]], "relaxed_in": "PBE+D3", "starting_structure": "a measured one from the Crystallography Open Database", "before_relaxation": {"space_group": "Fm-3m", "cell": {"a": 10.65}, "sites": [["Cr", "4a", 0, 0, 0], ["Cr", "8c", 0.25, 0.25, 0.25], ["Cr", "32f", 0.3809, 0.3809, 0.3809], ["Cr", "48h", 0, 0.1699, 0.1699], ["C", "24e", 0.2765, 0, 0]]}}, "measured": ["Measured at an unlisted temperature: a = 10.650 Å (Bowman et al., Acta Crystallographica B 28, 3102, 1972; COD 2107332). The relaxed volume is 5.3% smaller. In the measured cell, the relaxed fractional coordinates put every atom within 0.01 Å of its measured place."], "notes_on_the_results": {"notes": ["Relaxed Cr₂₃C₆: space group Fm-3m, 29 atoms in the primitive cell, 9.86 Å³ per atom, 7.36 g/cm³", "Neighbours: Cr1 has 12 Cr at 2.51 Å [cuboctahedron]. Cr2 has 16 Cr (4 at 2.38 and 12 at 2.87 Å). Cr3 has 3 C at 2.07 Å and 10 Cr (1 at 2.38, 3 at 2.49 and 6 at 2.59 Å). Cr4 has 2 C at 2.10 Å (154° apart) and 12 Cr at 2.37 to 2.87 Å. C has 8 Cr (4 at 2.07 and 4 at 2.10 Å) [CCr₈ square antiprism].", "Formation energy: −0.104 eV per atom, from antiferromagnetic bcc Cr (space group Im-3m) and graphite (space group P6_3/mmc).", "Magnetism: no moments. No lower state came from starting with parallel or opposed spins.", "Band gap (PBE+D3): none, so it is a metal. The density of states at the Fermi level, averaged over about 0.1 eV, is 0.67 per eV per atom."]}, "run_times": {"this_calculation": ["The learned potential PET-OMat, first guess at the structure, which DFT may not use (29 atoms): 7 s on 4 vCPUs (Intel Xeon).", "PBE+D3 single point, 21 runs (29 atoms): from 7 s (5×5×5 k-mesh, light settings) to 58 s (5×5×5 k-mesh, spin-polarised, light settings) on 4 vCPUs (AMD EPYC), summing to 6.8 min.", "PBE+D3 single point, 5 runs (spin-polarised, light settings): from 22 s to 2.0 min (both of those: 58 atoms, 64 k-points) on 16 vCPUs, summing to 5.8 min.", "PBE+D3 relaxation, 3 runs (29 atoms, 5×5×5 k-mesh): from 12 s (6 steps) to 25 s (spin-polarised, 7 steps) on 16 vCPUs, summing to 57 s.", "PBE+D3 single point with band energies (29 atoms, 6×6×6 k-mesh, bands at 47 k-points): 19 s on 16 vCPUs (Intel Xeon).", "s-dftd3, D3 dispersion energies at several volumes (29 atoms): 1 s on 4 vCPUs (Intel Xeon).", "Together these used 2.4 vCPU-hours."]}}